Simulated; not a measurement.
{"series": "Loss of F from TiFₙ as a radical, in the gas", "what_changes": "the number of ligands, n", "about": "These values are gathered from the members' own records, and the series may have further members that aren't given here. A pair of members is compared in the methods that have both. The methods disagree on it if two put it in opposite orders, each by more than any stated margin, and it's otherwise too close to tell if one is within that margin. Signs are counted likewise. A percentage is null where the mean size is within the margin. Agreement between methods doesn't show that they're right.", "quantities": [{"quantity": "the reaction's enthalpy at 298 K, in kJ/mol", "methods_and_checks": ["Single points, in Gaussian bases, on PBE0-D3(BJ) structures, with shared vibrational and spin–orbit terms. CCSD(T) is in a triple-zeta basis, with MP2's correction to quadruple zeta. A member may never have been made. The check that follows covers only the members that are marked as within it. On 30 measured transition metals' bond enthalpies (nearly all to F, Cl or methyl, and none of them to Zr or Hf), ωB97M-V is off by a mean of 18 kJ/mol (4.8%), and passes the marks that were set beforehand."], "members": [{"member": "TiF4", "note": "It's within the check.", "ωB97M-V": 541.7, "PBE0-D3(BJ)": 543.2, "r²SCAN-D4": 584.0, "ωB97M(2)": 553.0, "CCSD(T)": 552.2}, {"member": "TiF3", "note": "It's within the check.", "ωB97M-V": 609.6, "PBE0-D3(BJ)": 601.4, "r²SCAN-D4": 624.4, "ωB97M(2)": 616.6, "CCSD(T)": 624.0}, {"member": "TiF2", "note": "It's within the check.", "ωB97M-V": 617.5, "PBE0-D3(BJ)": 604.9, "r²SCAN-D4": 623.1, "ωB97M(2)": 622.1, "CCSD(T)": 631.9}, {"member": "TiF", "note": "It's within the check. The methods disagree on the spin of Ti: the quintet is lower in r²SCAN-D4. Every value is for the triplet.", "ωB97M-V": 559.0, "PBE0-D3(BJ)": 589.2, "r²SCAN-D4": 628.4, "ωB97M(2)": 556.4, "CCSD(T)": 548.5}], "agreement": {"margin": 4.0, "all methods": {"on_each_member's_sign": {"agree": 4, "disagree": 0}, "on_each_pair's_order": {"agree": 2, "disagree": 1, "too_close_to_tell": 3}}, "PBE0-D3(BJ) against ωB97M-V": {"on_each_member's_sign": {"agree": 4, "disagree": 0}, "on_each_pair's_order": {"agree": 5, "disagree": 0, "too_close_to_tell": 1}, "mean_difference": 2.72, "mean_absolute_difference_as_percent_of_the_mean_size": 2.3, "mean_absolute_difference_in_changes_between_members_as_percent_of_their_mean_size": 49.7}, "r²SCAN-D4 against ωB97M-V": {"on_each_member's_sign": {"agree": 4, "disagree": 0}, "on_each_pair's_order": {"agree": 3, "disagree": 1, "too_close_to_tell": 2}, "mean_difference": 33.0, "mean_absolute_difference_as_percent_of_the_mean_size": 5.7, "mean_absolute_difference_in_changes_between_members_as_percent_of_their_mean_size": 78.7}, "ωB97M(2) against ωB97M-V": {"on_each_member's_sign": {"agree": 4, "disagree": 0}, "on_each_pair's_order": {"agree": 5, "disagree": 0, "too_close_to_tell": 1}, "mean_difference": 5.07, "mean_absolute_difference_as_percent_of_the_mean_size": 1.1, "mean_absolute_difference_in_changes_between_members_as_percent_of_their_mean_size": 15.9}, "CCSD(T) against ωB97M-V": {"on_each_member's_sign": {"agree": 4, "disagree": 0}, "on_each_pair's_order": {"agree": 5, "disagree": 0, "too_close_to_tell": 1}, "mean_difference": 7.2, "mean_absolute_difference_as_percent_of_the_mean_size": 2.1, "mean_absolute_difference_in_changes_between_members_as_percent_of_their_mean_size": 28.3}}}, {"quantity": "the length of the bond that breaks, in Å", "methods_and_checks": ["Relaxed in PBE0-D3(BJ), in the DFT code. On 33 measured gas-phase bond lengths, PBE0-D3(BJ) is off by a mean of 0.009 Å (0.5%), and passes the marks that were set beforehand."], "members": [{"member": "TiF4", "PBE0-D3(BJ)": 1.741}, {"member": "TiF3", "PBE0-D3(BJ)": 1.77}, {"member": "TiF2", "PBE0-D3(BJ)": 1.79}, {"member": "TiF", "PBE0-D3(BJ)": 1.798}]}]}